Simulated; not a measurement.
{"formula": "Rb3Ta(O2)4", "space_group": "I-42m", "property": "lattice thermal conductivity", "of": {"temperature_K": 300}, "method": {"name": "the phonons' Boltzmann equation with three-phonon, four-phonon and isotope scattering, and wave-like tunnelling between branches, on forces from r²SCAN", "program": "The DFT code, and phono3py 4.13, with our own scripts for the force constants, the four-phonon rates and the isotopes' scattering", "known_error": "In our test of r²SCAN near 300 K on 7 crystals with such strongly damped phonons, it was typically a factor of 1.4 from the measured value, and mostly too low. Our first tests had four-phonon rates from the quartic constants alone. With this record's method, on r²SCAN's or r²SCAN+rVV10's forces from the DFT code, 68 crystals' conductivities near 300 K lay a median of 12% above their measured values, and missed them by a factor of 1.3 on average. Most of those have no molecular ion."}, "notes": ["The crystal is taken as perfectly ordered, and any mixing of its elements on one kind of site, as in a solid solution, would usually lower the conductivity, and greatly if their masses differ widely.", "The conductivity is a mean over directions, for the perfect lattice as it is at 0 K, whether or not that survives to this temperature.", "The force constants were fitted to the forces in 118 randomly displaced supercells, with Born charges found by perturbation theory with r²SCAN.", "The strongest bonds set the cubic forces' share, which says little of a loosely held atom.", "The carriers' medians are weighted by the heat that each mode carries, and that of the free path needn't be the product of the other two. These medians follow whichever modes still carry the heat, so more scattering can raise them.", "Branches are counted from the lowest at each wavevector.", "The phonons' mesh has 686 wavevectors, and a listed mode's share of the heat is that of all its equivalent wavevectors together. The modes nearest Γ also stand for the longer waves that the mesh misses, so their shares, and those of the lowest frequencies, depend on the mesh. The four-phonon rates are sampled at random, so the lifetime and share of a mode that is scattered mostly that way can be far off.", "Tunnelling between branches is in the conductivity, and is left out of the shares of the heat and of the medians.", "An element's sites are numbered in the order in which the structure lists them.", "Wavevectors q are in the reciprocal axes of the conventional cell.", "The values leave out spin–orbit coupling.", "The remaining notes are on the crystal's structure and ground state.", "In a wide-gap oxide of Ti, V, Nb, Ta, Mo or W, the gap in r²SCAN is typically 0 to 15% below the measured edge of absorption, by our tests."], "caution": "Some of these results are doubtful; see the notes after them.", "values": {"conductivity_W_per_m_K": 0.74, "conductivity_by_axis_W_per_m_K": {"a": 0.78, "b": 0.78, "c": 0.68}, "isotopically_pure_conductivity_W_per_m_K": 0.74, "conductivity_in_100_nm_grains_W_per_m_K": 0.69, "conductivity_by_axis_within_one_100_nm_grain_W_per_m_K": {"a": 0.72, "b": 0.72, "c": 0.62}, "frequency_below_which_heat_is_carried_in_100_nm_grains_cm-1": {"50%": 43, "90%": 132}, "percent_of_heat_by_the_lowest_three_branches_in_100_nm_grains": 61, "lattice_thermal_diffusivity_mm2_per_s": 0.37, "isochoric_heat_capacity_MJ_per_m3_K": 1.98, "heat_carriers": {"median_free_path_nm": null, "median_speed_km_per_s": 1.5, "median_lifetime_ps": null, "percent_of_heat_capacity_that_carries_half_the_heat": null}, "frequency_below_which_heat_is_carried_cm-1": {"50%": 38, "90%": 122}, "percent_of_heat_by_frequency_cm-1": {"0 to 50": 64, "50 to 100": 24, "100 to 150": 4, "150 to 200": 0, "200 to 250": 1, "250 to 300": 1, "300 to 350": 0, "350 to 400": 0, "400 to 450": 2, "450 to 500": 0, "over 500": 5}, "percent_of_heat_by_branch": {"1": 17, "2": 26, "3": 22, "4": 7, "5": 5, "6": 5, "7 to 36": 19}, "modes_that_carry_the_most_heat": [{"branch": 3, "at": "q = (1/7, 0, 1/7)", "equivalent_wavevectors": 8, "frequency_cm-1": 30, "speed_km_per_s": 3.5, "lifetime_ps": null, "percent_of_heat": null}, {"branch": 3, "at": "q = (1/7, 0, 0)", "equivalent_wavevectors": 4, "frequency_cm-1": 27, "speed_km_per_s": 4.0, "lifetime_ps": null, "percent_of_heat": null}, {"branch": 2, "at": "q = (1/7, 1/7, 1/7)", "equivalent_wavevectors": 8, "frequency_cm-1": 24, "speed_km_per_s": 2.2, "lifetime_ps": null, "percent_of_heat": null}, {"branch": 2, "at": "q = (1/7, 1/7, 0)", "equivalent_wavevectors": 4, "frequency_cm-1": 22, "speed_km_per_s": 2.3, "lifetime_ps": null, "percent_of_heat": null}, {"branch": 2, "at": "q = (1/7, 0, 1/7)", "equivalent_wavevectors": 8, "frequency_cm-1": 19, "speed_km_per_s": 2.1, "lifetime_ps": null, "percent_of_heat": null}, {"branch": 1, "at": "q = (1/7, 0, 0)", "equivalent_wavevectors": 4, "frequency_cm-1": 10, "speed_km_per_s": 1.4, "lifetime_ps": null, "percent_of_heat": null}, {"branch": 2, "at": "q = (2/7, 1/7, 1/7)", "equivalent_wavevectors": 16, "frequency_cm-1": 32, "speed_km_per_s": 2.1, "lifetime_ps": null, "percent_of_heat": null}, {"branch": 2, "at": "q = (1/7, 0, 0)", "equivalent_wavevectors": 4, "frequency_cm-1": 11, "speed_km_per_s": 1.6, "lifetime_ps": null, "percent_of_heat": null}], "heat_capacity_weighted_anharmonic_linewidth_percent_of_frequency": 5.7, "cubic_forces_at_classical_thermal_displacements_percent_of_harmonic": 20, "four_phonon_percent_of_heat_carrying_phonons_scattering": 27, "tunnelling_percent_of_conductivity": 28}, "structure": {"cell": {"a": 7.096, "c": 7.977}, "sites": [["Rb", "2a", 0, 0, 0], ["Rb", "4d", 0, 0.5, 0.25], ["Ta", "2b", 0, 0, 0.5], ["O", "8i", 0.135, 0.135, 0.3153], ["O", "8i", 0.2045, 0.2045, 0.4809]], "relaxed_in": "r²SCAN", "starting_structure": "a calculated one from the Materials Project"}, "ground_state": {"method": "r²SCAN", "program": "dft", "energy_above_hull_meV_per_atom": 96, "magnetic_order": "none"}, "notes_on_the_results": {"notes": ["The isotopes' scattering is by Tamura's formula, with each atom's density of modes from our own sum over 27,777 wavevectors, in place of phono3py's widths.", "The four-phonon rates are our own sum of the golden rule. Beside the quartic constants, their amplitude has the cubic ones in second order, which cancel much of the quartic term where stiff bonds swing.", "Resonances, which the three-phonon rates already count, are subtracted from the four-phonon ones, and a rate that then falls below zero is set to zero.", "In a piezoelectric crystal single modes' lifetimes are sensitive to the dynamical quadrupoles, which are left out. So the listed modes have no lifetimes or shares of the heat, and only the speed is given for the carriers.", "The conductivity would be 32% higher without four-phonon scattering, and unchanged in the relaxation-time approximation.", "Our own correction for the longest sound waves, which phono3py's mesh samples poorly, gives 9% of the conductivity.", "The grains' walls are taken to scatter every phonon. The conductivity in grains includes 0.21 W/(m K) of tunnelling, which was calculated again with the walls' scattering added to the modes' widths. The values by axis within one grain include tunnelling.", "Tunnelling isn't calculated again for the mean values without four-phonon scattering and with one isotope of each element, but is held at 0.21 W/(m K).", "By the fitted force constants, the lowest optical mode at Γ is 40 cm⁻¹, moving the atoms mostly along c, with 75% of its kinetic energy on Rb (70% on Rb2), 13% on Ta and 11% on O; and the lowest mode of the waves that double the cell, at the zone-boundary point q = (0, 0, 1), is 18 cm⁻¹, moving the atoms mostly along c, with 94% of its kinetic energy on Rb (94% on Rb2). Under 40 cm⁻¹ the fit can be off by tens of cm⁻¹, and can hide a weak instability. A mode can be low because its atoms are heavy, so these shares needn't show which atom is held most loosely.", "At 300 K its phonons are strongly damped. Heat then also shifts their frequencies, which is left out, and can change the value by a third or more.", "A separate calculation of its harmonic spectrum, by frozen waves, found no imaginary mode at its own wavevectors."]}, "run_times": {"this_property": ["Drawing of randomly displaced supercells: 2 s on 4 vCPUs (AMD EPYC).", "r²SCAN single point, 116 runs: from 10 s (48 atoms, 2 k-points) to 28 s (60 atoms, 4 k-points) on 4 vCPUs (AMD EPYC), summing to 35 min.", "r²SCAN single point, 6 runs: from 5 s (48 atoms, 2×2×2 k-mesh) to 11 s (60 atoms, 9 k-points) on 16 vCPUs (AMD EPYC), summing to 53 s.", "r²SCAN DFPT permittivity and Born charges with their ground state (12 atoms, 75 k-points, further k-points of its own for the field's response): 19 s on 4 vCPUs (Intel Xeon 6975P-C).", "phono3py and our own script, phonon Boltzmann transport with three-phonon scattering and randomly sampled four-phonon processes, after a fit of force constants to given forces (12 atoms, 686 three-phonon q-points): 8.8 min on 16 vCPUs (AMD EPYC).", "Together these used 4.9 vCPU-hours."]}}